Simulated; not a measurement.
{"formula": "K3Ce2PuSe6", "space_group": "C2/m", "property": "Bader charges", "method": {"name": "r²SCAN+rVV10, with Bader's analysis of the density", "program": "our DFT code", "known_error": "In our tests on over 100 crystals, our DFT code's and VASP's mean charges of an element differed by 0.01 e in the median, and by about 0.3 e at most, in perchlorates, where our DFT code's match a calculation with all the electrons."}, "notes": ["A Bader charge is not an oxidation state: in a salt it's usually smaller, and in an alloy it also counts how the atoms share the space.", "Our own script averages the atoms' charges, and gives any maximum of the density on a bond between two like atoms of a non-metal or metalloid to those atoms.", "The values leave out spin–orbit coupling.", "The remaining notes are on the crystal's structure and ground state.", "r²SCAN leaves the 4f electron of trivalent Ce at the Fermi level, which can make an insulator a metal. A partly filled 4f shell has several states in r²SCAN, and a calculation can end in one that is up to 0.1 eV per atom above the lowest.", "A partly filled 5f shell has several states in r²SCAN, and a calculation can end in one that is up to 0.1 eV per atom above the lowest, with another gap and another ranking of the magnetic orders.", "r²SCAN puts the filled 5f levels of plutonium too high and the empty ones too low, so the real gap may be much wider than r²SCAN's.", "r²SCAN+rVV10 can choose the wrong magnetic order, or give one to a crystal that really has none."], "caution": "The crystal's structure or ground state is in some doubt; see the notes after the results.", "values": {"mean_charges_e": {"K": 0.8, "Ce": 1.81, "Pu": 1.75, "Se": -1.3}, "mean_basin_volumes_Å3": {"K": 21.6, "Ce": 21.5, "Pu": 22.0, "Se": 39.8}}, "structure": {"cell": {"a": 7.535, "b": 13.013, "c": 7.934, "beta": 108.44}, "sites": [["K", "2a", 0, 0, 0], ["K", "4g", 0, 0.3323, 0], ["Ce", "4h", 0, 0.1665, 0.5], ["Pu", "2d", 0, 0.5, 0.5], ["Se", "4i", 0.2414, 0, 0.7129], ["Se", "8j", 0.2356, 0.3355, 0.7125]], "relaxed_in": "r²SCAN+rVV10", "starting_structure": "a calculated one from the Alexandria database"}, "ground_state": {"method": "r²SCAN+rVV10", "program": "our DFT code", "energy_above_hull_meV_per_atom": 0, "magnetic_order": "ferromagnetic", "kind_of_order_is_decided_in_this_method": false}, "notes_on_the_results": {"notes": ["The remaining notes are on the crystal's structure and ground state.", "The ground state's moments on plutonium are the spins alone, without the orbital moments that spin–orbit coupling brings. The real moments on plutonium, and their order, may be quite different, or they may vanish.", "The magnetic order is undecided, since the lowest states are too close to rank with confidence."]}, "run_times": {"this_property": ["Our DFT code, r²SCAN+rVV10 single point with Bader charges (12 atoms, 128 k-points, spin-polarised): 5.3 min on 16 vCPUs (AMD EPYC)."]}}